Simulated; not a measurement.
{"formula": "BaSrPdSi3", "space_group": "Fmmm", "property": "Bader charges", "method": {"name": "r²SCAN, with Bader's analysis of the density", "program": "our DFT code", "known_error": "In our tests on over 100 crystals, our DFT code's and VASP's mean charges of an element differed by 0.01 e in the median, and by about 0.3 e at most, in perchlorates, where our DFT code's match a calculation with all the electrons."}, "notes": ["Sites are numbered by element in the order of the structure's list, and are given only where an element's atoms differ by 0.05 e or more.", "A Bader charge is not an oxidation state: in a salt it's usually smaller, and in an alloy it also counts how the atoms share the space.", "Our own script averages the atoms' charges, and gives any maximum of the density on a bond between two like atoms of a non-metal or metalloid to those atoms.", "Electrons between the atoms, as in an electride, count as an atom's unless the density has a maximum there."], "structure": {"cell": {"a": 8.372, "b": 9.574, "c": 14.632}, "sites": [["Ba", "8f", 0.25, 0.25, 0.25], ["Sr", "8h", 0, 0.2469, 0], ["Pd", "8i", 0, 0, 0.1654], ["Si", "8i", 0, 0, 0.3367], ["Si", "16n", 0.2482, 0, 0.4195]], "relaxed_in": "r²SCAN", "starting_structure": "a calculated one from the Open Quantum Materials Database"}, "values": {"mean_charges_e": {"Ba": 1.25, "Sr": 1.39, "Pd": -0.95, "Si": -0.56}, "charges_of_unlike_sites_e": {"Si1": -0.6, "Si2": -0.54}, "mean_basin_volumes_Å3": {"Ba": 26.3, "Sr": 20.0, "Pd": 26.1, "Si": 24.8}}, "ground_state": {"method": "r²SCAN", "program": "our DFT code", "energy_above_hull_meV_per_atom": 14, "magnetic_order": "none"}, "run_times": {"this_property": ["Our DFT code, r²SCAN single point with Bader charges (12 atoms, 288 k-points): 32 s on 4 vCPUs (AMD EPYC)."]}}